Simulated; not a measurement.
{"formula": "Li3Pu2Br8", "space_group": "P-1", "property": "refractive index and optical absorption", "method": {"name": "r²SCAN+rVV10 by independent particles, moved to HSE06's gap, without excitons, local fields, phonons or spin–orbit coupling", "program": "dft"}, "notes": ["Coordinates of k are in the reciprocal axes of the conventional cell.", "The remaining notes are on the crystal's structure and ground state.", "A partly filled 5f shell has several states in r²SCAN, and a calculation can end in one that is up to 0.1 eV per atom above the lowest, with another gap and another ranking of the magnetic orders. An order of the 5f electrons can distort a crystal far more here than it really does: in our tests it strained a cubic one by 3.5%. In our tests, r²SCAN put plutonium's dihalides, Pu₂Cl₅ and Pu₂Br₅ 50 to 150 meV per atom below mixtures of the metal and the trihalide. That is doubtful, since a study of the phase diagram of Pu and PuCl₃ found no lower chloride (Los Alamos report LADC-5728).", "r²SCAN puts the filled 5f levels of plutonium too high and the empty ones too low, so the real gap may be much wider than r²SCAN's, as it was by 1.5 to 2 eV in our tests of three dioxides.", "With spin–orbit coupling a gap in r²SCAN+rVV10 is usually too narrow, so it needn't be nearer the real one than the gap without.", "r²SCAN+rVV10 can choose the wrong magnetic order, or give one to a crystal that really has none."], "caution": "Some of these results are doubtful; see the notes after them.", "structure": {"cell": {"a": 6.801, "b": 7.749, "c": 8.141, "alpha": 116.48, "beta": 106.25, "gamma": 90.46}, "sites": [["Li", "1a", 0, 0, 0], ["Li", "2i", 0.4966, 0.255, 0.9936], ["Pu", "2i", 0.1863, 0.7388, 0.4879], ["Br", "2i", 0.0851, 0.6425, 0.7739], ["Br", "2i", 0.0898, 0.1208, 0.7646], ["Br", "2i", 0.4078, 0.0964, 0.2139], ["Br", "2i", 0.4322, 0.6014, 0.231]], "relaxed_in": "r²SCAN+rVV10", "starting_structure": "a calculated one from the Alexandria database"}, "values": {"refractive_index_at_589_nm": null, "onset_of_direct_absorption_at_1_per_μm_eV": null}, "ground_state": {"method": "r²SCAN+rVV10", "program": "dft", "energy_above_hull_meV_per_atom": 51, "magnetic_order": "ferromagnetic", "kind_of_order_is_decided_in_this_method": false}, "notes_on_the_results": {"notes": ["The unshifted direct gap is under 0.15 eV. The dipoles grow as one over that gap, and a shift doesn't shrink them, so the absorption near the edge can be far too high. So none of the figures in these notes is given as a value.", "Optical spectrum by independent particles, in the DFT code with r²SCAN+rVV10, without excitons, local fields, phonons or spin–orbit coupling. Every transition is moved up by 0.23 eV, which makes the least direct gap 0.37 eV, as in HSE06. That is also its band gap, to within 0.02 eV.", "The transition across r²SCAN+rVV10's least direct gap, at the zone-boundary point k = (0.5, 0.5, −0.5), is weak: its Kane energy 2|p|²/m is 0.01 eV, as a mean over polarisations. No transition at that point up to 3.0 eV higher has a mean Kane energy of 1 eV. But absorption is strong just above that gap, from transitions at other k-points, so this one doesn't describe the edge, which is given no Kane energy.", "Averaged over polarisations, absorption reaches 1 per μm (10⁴ cm⁻¹) at 0.37 eV, which is 0.01 eV above the band gap of 0.36 eV, and 10 per μm at 0.38 eV. At 589 nm (2.10 eV) it is 0.39 per μm.", "Some polarisation reaches 1 per μm at 0.37 eV, but from 0.95 to 1.68 eV none does, and only at 2.46 eV do they all. So no spread is given. The first polarisation lies at 39° from b and the last at 32° from c, 86° apart. In between, the strongest absorption falls back to 0.01 per μm, at 1.15 eV.", "Up to 7 eV, the mean ε₂, smoothed by 0.1 eV, has a peak of 0.88 at 3.4 eV.", "With the ions held, the mean permittivity is 8.03 in the static limit, for a long-wave index of 2.83 and a birefringence of 1.984. At 589 nm the mean refractive index is 2.03 (1.90 at 31° from b, 2.08 at 48° from c and 2.10 at 43° from a), with a birefringence of 0.196. That photon's energy lies above the direct gap, so the index there is the real part of a complex one, and can change fast with the wavelength. The mean index rises by 0.1432 from 656 to 486 nm, for an Abbe number of 7.2, which doesn't count, since the crystal absorbs at or near those wavelengths.", "Sunlight (AM1.5G) offers 67.4 mA/cm² above the band gap of 0.36 eV, of which a film 500 nm thick on a mirror, with no reflection at its front, absorbs 25.0. With only the radiative loss of a perfect absorber with that gap, the film's efficiency would be 2.4%.", "The shift exceeds the gap that it corrects, so the strength of the absorption near the edge is uncertain. In a magnet one shift for all transitions is crude, and those within an ion's own shell, which colour many such crystals, are missing. With Pu, spin–orbit coupling could lower the edge by anything from almost nothing to about 1.2 eV, and no value from this spectrum is corrected for that. If p, d or f levels of Pu form a band edge, spin–orbit coupling mixes them, which can brighten a weak or forbidden transition, though not one that parity forbids, and can shrink the spread between polarisations. r²SCAN+rVV10 misplaces the f levels of Pu, so the transitions from or to them are unreliable.", "The remaining notes are on the crystal's structure and ground state.", "The crystal's relaxation began in space group C2/m with 13 atoms in the primitive cell, and didn't keep that symmetry.", "The ground state's moments on plutonium are the spins alone, without the orbital moments that spin–orbit coupling brings. The real moments on plutonium, and their order, may be quite different, or they may vanish.", "The magnetic order is undecided, since the lowest states are too close to rank with confidence."], "on_the_method": {"known_error": "Our tests don't cover a spectrum that fails its checks."}}, "run_times": {"this_property": ["HSE06 single point with band energies, 3 runs (13 atoms, 3×3×3 k-mesh, spin-polarised): from 16 min (bands at 7 k-points) to 1.8 h (bands at 8 k-points) on 16 vCPUs (Intel Xeon), summing to 2.4 h.", "PBEsol+U single point, 2 runs (13 atoms, 8 k-points, spin-polarised): 21 s to 3.6 min each on 4 vCPUs (Intel Xeon).", "PBEsol+U search for the lowest filling of the orbitals (13 atoms, 8 k-points, spin-polarised, light settings): 6.1 min on 4 vCPUs (Intel Xeon).", "r²SCAN+rVV10 single point with independent-particle optics, 2 runs (13 atoms, 120 k-points, spin-polarised): 8.5 min (1 k-point for the optics, 42 empty bands) and 28 min (89 empty bands, k·p interpolation between the k-points) on 16 vCPUs (Intel Xeon).", "Together these used 48 vCPU-hours."]}}